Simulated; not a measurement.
{"what": "The least recoil energy that knocks MoF₂ off a surface, as in sputtering and in the ion step of plasma atomic layer etching", "surface": "bare Mo(110), then modified (added F: 4 in the cell, or 4.8 per nm²)", "kick": "It's given to the group MoF₂, led by its Mo, with ligands that it shared with its neighbours, along the outward normal. All its atoms get the same velocity, whereas a real collision usually hits one. Of a recoil of the Mo alone, only 72% would be the motion of the group as a whole, so its threshold could be quite different.", "series": "Other records change the material, its ending, the modifier, its coverage, the kicked atoms or the angle.", "method": "Born–Oppenheimer molecular dynamics in plane-wave PAW DFT, with r²SCAN in VASP, a cutoff of 400 eV and no dipole correction. It has a shifted 2×2 mesh, Gaussian smearing of 0.2 eV, whose free energy it follows, and the PAW files F and Mo.", "search": "The kicked atoms are given one common velocity, and the rest start still, at 0 K. Velocity Verlet moves them on VASP's forces, with no thermostat and a time step that keeps each move under about 0.1 Å. As bonds stretch, the electrons are solved again from spin-polarised starts, and a lower state is taken. A trial near the threshold then goes back to about where that state became the lower. The energy that it still gains is added to the outward motion of the kicked atoms and their ligands. A trial ends once the leading atom has turned back, or has come clear, with whatever it carries, by 2.5 Å more than the covalent radii's sum and at least 4 Å, or by 0.8 Å less once it's over the whole slab and pulled by under 0.2 eV/Å. One that does neither in 1.6 ps or 700 steps, or that nears the slab's next image, counts as not leaving. One that is clear counts as leaving if it has energy to spare. That is its kinetic energy along the normal, less the binding that remains and the numerical drift of the total energy, of which a hot molecule, or one with atoms that weren't kicked, is charged only its rise's share. The binding comes from the slab and the fragment calculated apart, each neutral and as it stands. Kicks are tried until one that takes it off and one that doesn't lie within 6%. That assumes that a stronger kick never does less, which can fail where the atom runs into others or can take them with it. Where that seemed likely, a weaker kick was tried too.", "limits": "This is one site and one direction, and counts only the first flight. What leaves is taken to be neutral, and the electrons stay in their lowest state that was found. Their total spin is free to change, which a real flight may be too quick for, and would then cost more. There are no vibrations, which would spread the threshold, and no spin–orbit coupling, which would lower it for a heavy open-shell atom. It isn't the ion energy at which sputtering begins, since an ion passes on only part of its energy, and that has to be turned outwards.", "check_against_measurements": "Three thresholds in r²SCAN were checked against electron-beam damage. A threshold's largest part is the energy to free an atom, which was checked by 24 elements' cohesive energies, without zero-point or spin–orbit terms. In r²SCAN those are a mean of 0.36 eV (6%) off, and the differences between elements 0.51 eV (25%), of which 94% have the right sign. The three thresholds meet the marks that were set beforehand, but those differences miss theirs, of 20%, so a comparison between elemental solids is rough. Mo's own cohesive energy is 5.70 eV, 16.5% under the measured one (Kittel, 2005). Its bonds to other elements weren't checked.", "slab": "Mo₆₀F₄, over 84 Å². The slab was cut from the bulk crystal, with 5 atomic layers. The lowest 2 are held at the bulk's places. The modified layer is the lowest, in r²SCAN+rVV10 in our DFT code, of those that learned potentials proposed after 6,667 trial structures. A plasma leaves a layer that is less ordered, and often thicker. Its lattice is r²SCAN+rVV10's, from our DFT code. Its free atoms were relaxed in r²SCAN in VASP, to a largest force of 0.04 eV/Å.", "threshold_in_r²SCAN": {"eV": 9.52, "between_eV": [9.515, 10.04], "found": "where the spare energy vanishes, by interpolation", "the_Mo_leaves_just_above_it_as": "MoF₂", "ratio_to_the_frozen_removal_energy": 0.89}, "the_kicked_atoms": {"about": "In r²SCAN, before the kick. Bonds are judged by distance, up to 1.25 times the covalent radii's sum, but none is counted between a compound's cations, and only one for an H on a non-metal. Bader's charges scatter by about 0.1 e between like atoms.", "kicked_mass_Da": 133.9, "depth_of_the_Mo_under_the_highest_atom_Å": 1.37, "bonds_to_the_rest_Å": {"Mo–Mo": [2.48, 2.51, 2.72, 2.73, 3.0, 3.06, 3.06, 3.12, 3.13, 3.3], "F–Mo": [2.13, 2.13, 2.31, 2.32]}, "bonds_within_the_group_Å": {"Mo–F": [2.3, 2.33]}, "Bader_charges_e": {"the_kicked_Mo": 0.34, "the_whole_group": -1.1, "mean_of_the_atoms_that_hold_it": {"Mo": 0.13}}}, "frozen_removal_energy": {"about": "The energy to take the kicked atoms far away with every atom frozen, theirs and the slab's, as single points on the r²SCAN structure. The slab and the free atoms are each neutral, and each the lowest that a few starting spins led to. The other methods start from r²SCAN's electronic states, and only rVV10 has long-range dispersion. Nothing relaxes, so it's more than a desorption energy.", "eV": {"r²SCAN": 10.75, "r²SCAN+rVV10": 11.27, "PBEsol": 11.88, "RPBE": 9.21}, "the_methods": "agree that it costs energy", "spread_eV": 2.67, "spread_%_of_r²SCAN's": 24.9, "moments_in_r²SCAN_μB": {"free MoF₂": 4, "the slab that is left": 0.0}}, "trials_in_r²SCAN": [{"kick_eV": 9.515, "outcome": "MoF₂ comes clear, but would fall back", "after_fs": 317, "steps_calculated": 104, "highest_rise_of_the_group's_centre_Å": 4.32, "kinetic_energy_along_the_normal_eV": 0.16, "binding_that_remains_eV": 0.14, "spare_eV": -0.01, "gained_by_changes_of_spin_state_eV": 0.04, "drift_of_the_total_energy_%_of_the_kick": 0.5}, {"kick_eV": 10.04, "outcome": "MoF₂ leaves", "after_fs": 243, "steps_calculated": 82, "highest_rise_of_the_group's_centre_Å": 4.42, "kinetic_energy_along_the_normal_eV": 0.72, "binding_that_remains_eV": 0.1, "spare_eV": 0.61, "gained_by_changes_of_spin_state_eV": 0.04, "drift_of_the_total_energy_%_of_the_kick": 0.1}, {"kick_eV": 15.35, "outcome": "MoF₂ leaves", "after_fs": 122, "steps_calculated": 56, "highest_rise_of_the_group's_centre_Å": 4.3, "kinetic_energy_along_the_normal_eV": 6.25, "binding_that_remains_eV": 0.14, "spare_eV": 6.07, "gained_by_changes_of_spin_state_eV": 0.02, "drift_of_the_total_energy_%_of_the_kick": 0.3}], "the_slowest_flight_that_left": {"about": "In r²SCAN, after the kick of 10.04 eV. The rise, the kinetic energy and the pull are along the normal, for the centre of mass of the kicked atoms with any ligands that hung on them, less any that have broken away. Their moment is that within the PAW spheres, which hold only part of it.", "columns": ["fs", "rise_Å", "kinetic_energy_eV", "the_cell's_potential_energy_eV", "pull_back_eV_per_Å", "moment_μB"], "rows": [[14.84, 0.54, 8.2, 1.74, 5.3, 0.0], [30.23, 1.03, 5.74, 3.69, 4.29, 1.89], [50.04, 1.55, 4.17, 5.14, 2.12, 2.55], [69.48, 2.0, 3.28, 5.97, 2.14, 2.88], [95.64, 2.52, 2.25, 6.95, 1.62, 3.02], [125.06, 3.0, 1.61, 7.54, 1.21, 3.07], [161.02, 3.5, 1.12, 8.05, 0.72, 3.2], [203.51, 4.0, 0.84, 8.49, 0.34, 3.36]], "hardest_pull_eV_per_Å": 5.37, "at_a_rise_of_Å": 0.79, "as_MoF₂_comes_clear": {"angle_from_the_normal_deg": 9, "kinetic_energy_of_its_sideways_motion_eV": 0.02, "kinetic_energy_of_its_rotation_and_vibration_eV": 0.45, "kinetic_energy_of_the_slab_eV": 0.74, "largest_move_of_an_atom_of_the_slab_Å": 0.21}}, "tests_of_the_method": {"The frozen removal energy in r²SCAN on a shifted 4×4 mesh": {"eV": 10.8, "difference_eV": 0.05, "difference_%": 0.5}}, "structure": {"about": "In Å, with atoms counted from 0.", "cell": [[10.428, 0.0, 0.0], [-3.792, 8.044, 0.0], [0.0, 0.0, 24.3]], "symbols": ["Mo", "Mo", "Mo", "Mo", "Mo", "Mo", "Mo", "Mo", "Mo", "Mo", "Mo", "Mo", "Mo", "Mo", "Mo", "Mo", "Mo", "Mo", "Mo", "Mo", "Mo", "Mo", "Mo", "Mo", "Mo", "Mo", "Mo", "Mo", "Mo", "Mo", "Mo", "Mo", "Mo", "Mo", "Mo", "Mo", "Mo", "Mo", "Mo", "Mo", "Mo", "Mo", "Mo", "Mo", "Mo", "Mo", "Mo", "Mo", "Mo", "Mo", "Mo", "Mo", "Mo", "Mo", "Mo", "Mo", "Mo", "Mo", "Mo", "Mo", "F", "F", "F", "F"], "positions": [[-0.474, 4.692, 2.0], [0.0, 7.373, 2.0], [1.422, 0.67, 2.0], [1.896, 3.352, 2.0], [2.37, 6.033, 2.0], [4.266, 2.011, 2.0], [4.74, 4.692, 2.0], [5.214, 7.373, 2.0], [6.636, 0.67, 2.0], [7.11, 3.352, 2.0], [-2.844, 6.033, 2.0], [-0.948, 2.011, 2.0], [0.948, 5.362, 4.223], [5.214, 0.0, 4.223], [2.844, 1.341, 4.223], [3.318, 4.022, 4.223], [3.792, 6.703, 4.223], [5.688, 2.681, 4.223], [6.162, 5.362, 4.223], [0.0, 0.0, 4.223], [8.058, 1.341, 4.223], [-1.896, 4.022, 4.223], [-1.422, 6.703, 4.223], [0.474, 2.681, 4.223], [2.368, 6.028, 6.446], [6.635, 0.682, 6.447], [4.261, 2.009, 6.444], [4.74, 4.705, 6.447], [5.21, 7.37, 6.443], [7.107, 3.346, 6.442], [-2.837, 6.031, 6.453], [1.423, 0.659, 6.447], [-0.947, 2.02, 6.444], [-0.476, 4.685, 6.448], [0.006, 7.371, 6.455], [1.893, 3.359, 6.444], [3.788, 6.724, 8.684], [8.057, 1.334, 8.683], [5.665, 2.697, 8.684], [6.17, 5.37, 8.666], [-0.02, 0.023, 8.672], [-1.894, 4.015, 8.708], [-1.402, 6.674, 8.708], [2.831, 1.365, 8.671], [0.479, 2.678, 8.659], [0.949, 5.357, 8.714], [5.211, 0.006, 8.67], [3.324, 4.019, 8.685], [5.25, 7.213, 10.854], [-0.905, 2.038, 10.846], [7.119, 3.4, 10.779], [-2.924, 6.143, 10.83], [1.45, 0.609, 10.777], [-0.376, 4.456, 10.924], [-0.021, 7.497, 10.823], [4.365, 1.89, 10.85], [1.859, 3.325, 10.856], [2.32, 6.049, 10.775], [6.622, 0.825, 10.838], [4.641, 4.796, 10.833], [3.662, 3.321, 12.287], [0.583, 6.073, 12.294], [4.585, 8.663, 12.284], [-2.202, 4.766, 12.294]], "held_atoms": [0, 1, 2, 3, 4, 5, 6, 7, 8, 9, 10, 11, 12, 13, 14, 15, 16, 17, 18, 19, 20, 21, 22, 23], "kicked_atoms": [53, 63, 61], "direction_of_the_kick": [0, 0, 1], "moves_of_over_0.2_Å_by_the_end_of_the_trial_at_10.04_eV": {"Mo 49": [0.19, 0.06, 0.05], "Mo 53": [-0.48, 0.61, 4.51], "F 61": [0.34, -0.67, 3.86], "F 63": [0.14, -0.4, 4.51]}}, "run_times": ["r²SCAN relaxation in VASP (64 atoms): 1,079 s on 32 vCPUs (Intel Xeon).", "single point in VASP (r²SCAN), 7 runs (61 to 64 atoms): 236 to 1,199 s each on 32 vCPUs (AMD EPYC, Intel Xeon).", "single points of a free atom or molecule in VASP, in several spin states (r²SCAN), 4 runs (3 atoms): 269 to 360 s each on 16 vCPUs (AMD EPYC).", "a leg of a r²SCAN trajectory in VASP, 13 runs (64 atoms): 2,450 to 5,121 s each on 32 vCPUs (AMD EPYC, Intel Xeon).", "single points in VASP (r²SCAN, r²SCAN+rVV10, PBEsol, RPBE), 2 runs (61 to 64 atoms): 332 to 372 s each on 32 vCPUs (AMD EPYC, Intel Xeon).", "single points of a free atom or molecule in VASP, in several spin states (r²SCAN, r²SCAN+rVV10, PBEsol, RPBE) (3 atoms): 341 s on 16 vCPUs (AMD EPYC).", "r²SCAN single point in VASP, with Bader's charges by critic2 (64 atoms): 448 s on 32 vCPUs (AMD EPYC)."]}